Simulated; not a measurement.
{"material": "amorphous Y₀.₉Mg₀.₁O₁.₄₅ on 4H-SiC", "family": "amorphous insulators on GaN and silicon carbide", "design": {"channel": "4H-SiC", "host": "Y", "guest": "Mg", "share": 0.1, "nitrogen": 0}, "what": "one periodic stack of partly crystallised Y₀.₉Mg₀.₁O₁.₄₅ and 4H-SiC(0001), with two interfaces", "formula": "Mg4Y34C120H24O67Si120", "method": "Quenched from the melt with the learned potential PET-MAD, and partly relaxed in r²SCAN with the channel's inner planes held. The barriers use this stack's line-up, HSE06 edges for the channel, and dielectric-dependent PBE0 edges for the vibrating glass. The channel is two mirrored halves, whose backs are capped with hydrogen and face each other across a gap.", "check_against_measurements": {"summary": "Barriers for holes were compared with 18 photoemission values from three groups, mostly of simple oxides on GaN. A change of insulator within one group's values was 0.63 eV off, against 1.03 eV for predicting no change, but among the metal oxides alone it was hardly better than predicting no change. Barriers for electrons failed the same check (1.6 eV off, no better than no change), and oxynitrides, the interface's own dipole and the other properties are unchecked.", "properties": {"barrier for holes": {"bar": "missed, with an error in a change of 0.63 eV, where 0.5 was allowed and predicting no change gives 1.03", "least_change_taken_as_resolved": "0.65 eV"}}, "failed": {"barrier for electrons": "an error in a change of 1.63 eV, against a bar of 0.50 and 1.60 for predicting no change"}}, "known_limit": "Against 12 measured cases on GaN and SiC, ten of this method's conduction edges were within about 0.8 eV, as often high as low. MgO's was about 3 eV too low, and that of an oxide of Al and Ti 1.5 eV too high. So a change in the barrier for electrons between insulators was no better than predicting none.", "caveats": ["By our own rule, a cell is partly crystallised if its cations' strongest Bragg peak is over half a perfect crystal's. Glassy ones have 0.15 to 0.4 of it, and some lie between.", "The hybrid's gaps of these glasses can miss those of real films by about 2 eV either way. Silica's is 9.9 eV against a measured 8.9 (Afanas'ev and Stesmans, 2000), and MgO's barriers on GaN are 2.3 eV for holes and 0.1 for electrons, against a measured 1.2 and 2.8 (Supardan and colleagues, 2019)."], "quench_ps": 13.8, "partly_crystallised": true, "strongest_bragg_peak_of_the_cations": 0.713, "barriers_ev": {"electrons": -0.612, "holes": 3.0}, "r2scan_gap_at_one_k_point_ev": 2.329, "largest_force_left_ev_angstrom": 0.083, "structure_from_learned_potential": {"lattice_angstrom": [[9.228, 5.328, 0.0], [-9.228, 5.328, 0.0], [0.0, 0.0, 44.845]], "sites_fractional": [["Si", 0.0003, 0.4981, 0.6111], ["Si", 0.1649, 0.8356, 0.6114], ["Si", 0.9977, 0.9986, 0.611], ["Si", 0.1663, 0.3351, 0.6099], ["Si", 0.3306, 0.6674, 0.6142], ["Si", 0.3329, 0.1706, 0.6114], ["Si", 0.5027, 0.5063, 0.6124], ["Si", 0.6691, 0.8399, 0.6124], ["Si", 0.4977, 0.0026, 0.6123], ["Si", 0.6654, 0.3354, 0.6095], ["Si", 0.8345, 0.6656, 0.6112], ["Si", 0.8344, 0.1705, 0.6105], ["C", 0.1669, 0.6681, 0.5982], ["C", 0.3327, 0.0028, 0.5977], ["C", 0.1652, 0.1666, 0.5971], ["C", 0.3348, 0.5045, 0.5982], ["C", 0.4979, 0.8342, 0.5991], ["C", 0.4988, 0.3375, 0.5971], ["C", 0.6691, 0.6714, 0.5981], ["C", 0.8337, 0.0026, 0.5971], ["C", 0.6644, 0.1668, 0.5971], ["C", 0.8347, 0.5003, 0.5967], ["C", 0.9988, 0.8333, 0.5969], ["C", 0.0007, 0.3347, 0.5961], ["Si", 0.1671, 0.6668, 0.5555], ["Si", 0.3335, 0.0006, 0.5553], ["Si", 0.1663, 0.1664, 0.555], ["Si", 0.334, 0.5016, 0.5555], ["Si", 0.4992, 0.8331, 0.5559], ["Si", 0.4995, 0.3342, 0.555], ["Si", 0.6671, 0.6676, 0.5555], ["Si", 0.8333, 0.0002, 0.5551], ["Si", 0.6659, 0.1662, 0.555], ["Si", 0.8339, 0.5003, 0.5548], ["Si", 0.9997, 0.8332, 0.5549], ["Si", 0.0, 0.3335, 0.5545], ["C", 0.1667, 0.5, 0.541], ["C", 0.3333, 0.8333, 0.541], ["C", 0.1667, 1.0, 0.541], ["C", 0.3333, 0.3333, 0.541], ["C", 0.5, 0.6667, 0.541], ["C", 0.5, 0.1667, 0.541], ["C", 0.6667, 0.5, 0.541], ["C", 0.8333, 0.8333, 0.541], ["C", 0.6667, 1.0, 0.541], ["C", 0.8333, 0.3333, 0.541], ["C", 0.0, 0.6667, 0.541], ["C", 0.0, 0.1667, 0.541], ["Si", 0.1667, 0.5, 0.4988], ["Si", 0.3333, 0.8333, 0.4988], ["Si", 0.1667, 1.0, 0.4988], ["Si", 0.3333, 0.3333, 0.4988], ["Si", 0.5, 0.6667, 0.4988], ["Si", 0.5, 0.1667, 0.4988], ["Si", 0.6667, 0.5, 0.4988], ["Si", 0.8333, 0.8333, 0.4988], ["Si", 0.6667, 1.0, 0.4988], ["Si", 0.8333, 0.3333, 0.4988], ["Si", 0.0, 0.6667, 0.4988], ["Si", 0.0, 0.1667, 0.4988], ["C", 0.1667, 0.6667, 0.4847], ["C", 0.3333, 0.0, 0.4847], ["C", 0.1667, 0.1667, 0.4847], ["C", 0.3333, 0.5, 0.4847], ["C", 0.5, 0.8333, 0.4847], ["C", 0.5, 0.3333, 0.4847], ["C", 0.6667, 0.6667, 0.4847], ["C", 0.8333, 0.0, 0.4847], ["C", 0.6667, 0.1667, 0.4847], ["C", 0.8333, 0.5, 0.4847], ["C", 0.0, 0.8333, 0.4847], ["C", 0.0, 0.3333, 0.4847], ["Si", 0.1667, 0.6667, 0.4426], ["Si", 0.3333, 0.0, 0.4426], ["Si", 0.1667, 0.1667, 0.4426], ["Si", 0.3333, 0.5, 0.4426], ["Si", 0.5, 0.8333, 0.4426], ["Si", 0.5, 0.3333, 0.4426], ["Si", 0.6667, 0.6667, 0.4426], ["Si", 0.8333, 0.0, 0.4426], ["Si", 0.6667, 0.1667, 0.4426], ["Si", 0.8333, 0.5, 0.4426], ["Si", 0.0, 0.8333, 0.4426], ["Si", 0.0, 0.3333, 0.4426], ["C", 1.0, 0.5, 0.4287], ["C", 0.1667, 0.8333, 0.4287], ["C", 0.0, 0.0, 0.4287], ["C", 0.1667, 0.3333, 0.4287], ["C", 0.3333, 0.6667, 0.4287], ["C", 0.3333, 0.1667, 0.4287], ["C", 0.5, 0.5, 0.4287], ["C", 0.6667, 0.8333, 0.4287], ["C", 0.5, 1.0, 0.4287], ["C", 0.6667, 0.3333, 0.4287], ["C", 0.8333, 0.6667, 0.4287], ["C", 0.8333, 0.1667, 0.4287], ["Si", 1.0, 0.5, 0.3865], ["Si", 0.1667, 0.8333, 0.3865], ["Si", 0.0, 0.0, 0.3865], ["Si", 0.1667, 0.3333, 0.3865], ["Si", 0.3333, 0.6667, 0.3865], ["Si", 0.3333, 0.1667, 0.3865], ["Si", 0.5, 0.5, 0.3865], ["Si", 0.6667, 0.8333, 0.3865], ["Si", 0.5, 1.0, 0.3865], ["Si", 0.6667, 0.3333, 0.3865], ["Si", 0.8333, 0.6667, 0.3865], ["Si", 0.8333, 0.1667, 0.3865], ["C", 0.1667, 0.6667, 0.3724], ["C", 0.3333, 0.0, 0.3724], ["C", 0.1667, 0.1667, 0.3724], ["C", 0.3333, 0.5, 0.3724], ["C", 0.5, 0.8333, 0.3724], ["C", 0.5, 0.3333, 0.3724], ["C", 0.6667, 0.6667, 0.3724], ["C", 0.8333, 0.0, 0.3724], ["C", 0.6667, 0.1667, 0.3724], ["C", 0.8333, 0.5, 0.3724], ["C", 0.0, 0.8333, 0.3724], ["C", 0.0, 0.3333, 0.3724], ["H", 0.1667, 0.6667, 0.3486], ["H", 0.3333, 0.0, 0.3486], ["H", 0.1667, 0.1667, 0.3486], ["H", 0.3333, 0.5, 0.3486], ["H", 0.5, 0.8333, 0.3486], ["H", 0.5, 0.3333, 0.3486], ["H", 0.6667, 0.6667, 0.3486], ["H", 0.8333, 0.0, 0.3486], ["H", 0.6667, 0.1667, 0.3486], ["H", 0.8333, 0.5, 0.3486], ["H", 0.0, 0.8333, 0.3486], ["H", 0.0, 0.3333, 0.3486], ["Si", 0.0068, 0.5041, 0.999], ["Si", 0.1678, 0.8347, 0.9992], ["Si", 0.9995, 0.9985, 0.9997], ["Si", 0.1685, 0.3337, 1.0], ["Si", 0.3397, 0.6731, 0.0012], ["Si", 0.3328, 0.166, 0.9991], ["Si", 0.5016, 0.5013, 0.0009], ["Si", 0.6704, 0.84, 0.0015], ["Si", 0.5038, 0.0043, 0.9988], ["Si", 0.67, 0.3373, 0.9998], ["Si", 0.8304, 0.6685, 0.9989], ["Si", 0.8379, 0.1724, 0.9996], ["C", 0.1703, 0.6701, 0.0139], ["C", 0.3351, 0.001, 0.0132], ["C", 0.1669, 0.1664, 0.0135], ["C", 0.3345, 0.5019, 0.0138], ["C", 0.5035, 0.8391, 0.0148], ["C", 0.5009, 0.3337, 0.0138], ["C", 0.6669, 0.6695, 0.0144], ["C", 0.8374, 0.0054, 0.0143], ["C", 0.6694, 0.1698, 0.0133], ["C", 0.8373, 0.504, 0.0129], ["C", 0.0002, 0.8328, 0.0134], ["C", 0.0035, 0.3365, 0.0139], ["Si", 0.167, 0.6672, 0.056], ["Si", 0.3337, 0.0, 0.0556], ["Si", 0.1665, 0.1664, 0.0559], ["Si", 0.3333, 0.5001, 0.0562], ["Si", 0.5005, 0.8346, 0.0565], ["Si", 0.5001, 0.3331, 0.056], ["Si", 0.6669, 0.667, 0.0562], ["Si", 0.8343, 0.0013, 0.0562], ["Si", 0.6669, 0.167, 0.0557], ["Si", 0.8343, 0.5008, 0.0556], ["Si", 1.0, 0.833, 0.0558], ["Si", 0.0004, 0.3338, 0.056], ["C", 0.1667, 0.5, 0.0701], ["C", 0.3333, 0.8333, 0.0701], ["C", 0.1667, 1.0, 0.0701], ["C", 0.3333, 0.3333, 0.0701], ["C", 0.5, 0.6667, 0.0701], ["C", 0.5, 0.1667, 0.0701], ["C", 0.6667, 0.5, 0.0701], ["C", 0.8333, 0.8333, 0.0701], ["C", 0.6667, 1.0, 0.0701], ["C", 0.8333, 0.3333, 0.0701], ["C", 0.0, 0.6667, 0.0701], ["C", 0.0, 0.1667, 0.0701], ["Si", 0.1667, 0.5, 0.1123], ["Si", 0.3333, 0.8333, 0.1123], ["Si", 0.1667, 1.0, 0.1123], ["Si", 0.3333, 0.3333, 0.1123], ["Si", 0.5, 0.6667, 0.1123], ["Si", 0.5, 0.1667, 0.1123], ["Si", 0.6667, 0.5, 0.1123], ["Si", 0.8333, 0.8333, 0.1123], ["Si", 0.6667, 1.0, 0.1123], ["Si", 0.8333, 0.3333, 0.1123], ["Si", 0.0, 0.6667, 0.1123], ["Si", 0.0, 0.1667, 0.1123], ["C", 0.1667, 0.6667, 0.1264], ["C", 0.3333, 0.0, 0.1264], ["C", 0.1667, 0.1667, 0.1264], ["C", 0.3333, 0.5, 0.1264], ["C", 0.5, 0.8333, 0.1264], ["C", 0.5, 0.3333, 0.1264], ["C", 0.6667, 0.6667, 0.1264], ["C", 0.8333, 0.0, 0.1264], ["C", 0.6667, 0.1667, 0.1264], ["C", 0.8333, 0.5, 0.1264], ["C", 0.0, 0.8333, 0.1264], ["C", 0.0, 0.3333, 0.1264], ["Si", 0.1667, 0.6667, 0.1685], ["Si", 0.3333, 0.0, 0.1685], ["Si", 0.1667, 0.1667, 0.1685], ["Si", 0.3333, 0.5, 0.1685], ["Si", 0.5, 0.8333, 0.1685], ["Si", 0.5, 0.3333, 0.1685], ["Si", 0.6667, 0.6667, 0.1685], ["Si", 0.8333, 0.0, 0.1685], ["Si", 0.6667, 0.1667, 0.1685], ["Si", 0.8333, 0.5, 0.1685], ["Si", 0.0, 0.8333, 0.1685], ["Si", 0.0, 0.3333, 0.1685], ["C", 1.0, 0.5, 0.1824], ["C", 0.1667, 0.8333, 0.1824], ["C", 0.0, 0.0, 0.1824], ["C", 0.1667, 0.3333, 0.1824], ["C", 0.3333, 0.6667, 0.1824], ["C", 0.3333, 0.1667, 0.1824], ["C", 0.5, 0.5, 0.1824], ["C", 0.6667, 0.8333, 0.1824], ["C", 0.5, 1.0, 0.1824], ["C", 0.6667, 0.3333, 0.1824], ["C", 0.8333, 0.6667, 0.1824], ["C", 0.8333, 0.1667, 0.1824], ["Si", 1.0, 0.5, 0.2246], ["Si", 0.1667, 0.8333, 0.2246], ["Si", 0.0, 0.0, 0.2246], ["Si", 0.1667, 0.3333, 0.2246], ["Si", 0.3333, 0.6667, 0.2246], ["Si", 0.3333, 0.1667, 0.2246], ["Si", 0.5, 0.5, 0.2246], ["Si", 0.6667, 0.8333, 0.2246], ["Si", 0.5, 1.0, 0.2246], ["Si", 0.6667, 0.3333, 0.2246], ["Si", 0.8333, 0.6667, 0.2246], ["Si", 0.8333, 0.1667, 0.2246], ["C", 0.1667, 0.6667, 0.2386], ["C", 0.3333, 0.0, 0.2386], ["C", 0.1667, 0.1667, 0.2386], ["C", 0.3333, 0.5, 0.2386], ["C", 0.5, 0.8333, 0.2386], ["C", 0.5, 0.3333, 0.2386], ["C", 0.6667, 0.6667, 0.2386], ["C", 0.8333, 0.0, 0.2386], ["C", 0.6667, 0.1667, 0.2386], ["C", 0.8333, 0.5, 0.2386], ["C", 0.0, 0.8333, 0.2386], ["C", 0.0, 0.3333, 0.2386], ["H", 0.1667, 0.6667, 0.2625], ["H", 0.3333, 0.0, 0.2625], ["H", 0.1667, 0.1667, 0.2625], ["H", 0.3333, 0.5, 0.2625], ["H", 0.5, 0.8333, 0.2625], ["H", 0.5, 0.3333, 0.2625], ["H", 0.6667, 0.6667, 0.2625], ["H", 0.8333, 0.0, 0.2625], ["H", 0.6667, 0.1667, 0.2625], ["H", 0.8333, 0.5, 0.2625], ["H", 0.0, 0.8333, 0.2625], ["H", 0.0, 0.3333, 0.2625], ["O", 0.8453, 0.4716, 0.7551], ["Y", 0.6349, 0.223, 0.858], ["Y", 0.1672, 0.0033, 0.8586], ["O", 0.6725, 0.3423, 0.9631], ["Y", 0.395, 0.4616, 0.8595], ["O", 0.6736, 0.8539, 0.649], ["O", 0.3721, 0.9774, 0.8487], ["O", 0.3514, 0.4629, 0.7999], ["O", 0.7864, 0.7517, 0.9006], ["Y", 0.9899, 0.804, 0.9315], ["O", 0.9942, 0.7419, 0.8476], ["O", 0.0208, 0.5026, 0.9626], ["O", 0.8429, 0.6579, 0.6478], ["O", 0.7364, 0.6351, 0.7977], ["Y", 0.4427, 0.8162, 0.8685], ["Y", 0.2385, 0.5162, 0.9327], ["O", 0.9643, 0.9981, 0.8412], ["Y", 0.5012, 0.3406, 0.6779], ["O", 0.262, 0.7289, 0.9044], ["O", 0.3334, 0.1829, 0.648], ["O", 0.9986, 0.9893, 0.6477], ["Y", 0.2101, 0.0101, 0.7494], ["O", 0.6737, 0.2524, 0.8043], ["Y", 0.3202, 0.8922, 0.8004], ["Y", 0.3344, 0.4314, 0.745], ["O", 0.833, 0.1766, 0.6464], ["O", 0.6747, 0.8539, 0.9653], ["O", 0.2661, 0.2357, 0.8409], ["O", 0.6886, 0.5484, 0.6998], ["Mg", 0.5005, 0.8485, 0.7449], ["O", 0.5321, 0.3928, 0.758], ["Y", 0.78, 0.5881, 0.8687], ["O", 0.9916, 0.7985, 0.7561], ["O", 0.6351, 0.2961, 0.9026], ["O", 0.5112, 0.8595, 0.7933], ["Y", 0.0276, 0.1528, 0.9309], ["Mg", 0.1967, 0.5133, 0.8102], ["O", 0.8179, 0.8543, 0.7098], ["O", 0.5691, 0.8459, 0.908], ["O", 0.0532, 0.3992, 0.905], ["O", 0.0022, 0.3282, 0.806], ["Y", 0.9016, 0.0548, 0.7368], ["Y", 0.8489, 0.3699, 0.9301], ["O", 0.5442, 0.6705, 0.749], ["Y", 0.3122, 0.8399, 0.6806], ["O", 0.4149, 0.4737, 0.9079], ["Y", 0.9806, 0.8212, 0.6806], ["Y", 0.4908, 0.3213, 0.9356], ["O", 0.1756, 0.9928, 0.8036], ["O", 0.8319, 0.0963, 0.9081], ["O", 0.7032, 0.0719, 0.7487], ["Y", 0.5557, 0.6776, 0.8002], ["Y", 0.1449, 0.4617, 0.6819], ["O", 0.3179, 0.6635, 0.6523], ["Y", 0.6405, 0.2513, 0.7489], ["Mg", 0.6764, 0.0067, 0.9397], ["O", 0.1695, 0.3317, 0.9629], ["Y", 0.8879, 0.4564, 0.8045], ["O", 0.0494, 0.6536, 0.6974], ["Y", 0.7203, 0.0643, 0.8006], ["Y", 0.8327, 0.4737, 0.6775], ["O", 0.4259, 0.1077, 0.7738], ["Y", 0.6148, 0.6877, 0.9332], ["Y", 0.7402, 0.6224, 0.7462], ["O", 0.6666, 0.0295, 0.8493], ["O", 0.9996, 0.4849, 0.6477], ["O", 0.5078, 0.0005, 0.9618], ["O", 0.3518, 0.6859, 0.9645], ["O", 0.5162, 0.8577, 0.7009], ["O", 0.1689, 0.8325, 0.9623], ["O", 0.8738, 0.9937, 0.786], ["O", 0.9937, 0.9885, 0.9631], ["Y", 0.5976, 0.7051, 0.6848], ["O", 0.1637, 0.8401, 0.6478], ["O", 0.2716, 0.5894, 0.8502], ["Y", 0.6813, 0.0727, 0.6795], ["O", 0.1585, 0.1906, 0.7587], ["O", 0.1298, 0.6449, 0.7964], ["O", 0.5127, 0.5185, 0.6491], ["O", 0.8145, 0.6745, 0.9625], ["Y", 0.7879, 0.9373, 0.8747], ["Y", 0.4581, 0.2935, 0.8026], ["O", 0.5773, 0.7046, 0.8501], ["O", 0.3317, 0.1658, 0.9628], ["O", 0.5021, 0.4994, 0.9642], ["O", 0.9931, 0.2196, 0.7021], ["O", 0.2099, 0.5325, 0.7291], ["O", 0.4903, 0.0008, 0.6497], ["O", 0.3009, 0.8485, 0.7459], ["O", 0.6501, 0.2525, 0.7007], ["O", 0.1651, 0.3364, 0.6462], ["O", 0.5671, 0.4019, 0.8462], ["Mg", 0.338, 0.8405, 0.9424], ["O", 0.0864, 0.0125, 0.9028], ["Y", 0.0925, 0.6414, 0.7452], ["Y", 0.0901, 0.1784, 0.8068], ["Y", 0.1465, 0.1685, 0.6766], ["O", 0.663, 0.3422, 0.6458], ["O", 0.8403, 0.1778, 0.9627], ["O", 0.922, 0.589, 0.9064], ["Y", 0.0758, 0.576, 0.8751], ["Y", 0.9431, 0.8312, 0.8049], ["O", 0.3287, 0.3698, 0.6992], ["O", 0.8522, 0.4286, 0.853], ["O", 0.1798, 0.0023, 0.7017]]}, "structure_after_r2scan": {"lattice_angstrom": [[9.228, 5.328, 0.0], [-9.228, 5.328, 0.0], [0.0, 0.0, 44.845]], "sites_fractional": [["Si", 0.0001, 0.4969, 0.6101], ["Si", 0.1648, 0.8325, 0.611], ["Si", 0.9968, 0.9951, 0.6112], ["Si", 0.1636, 0.3316, 0.6102], ["Si", 0.3314, 0.6676, 0.6128], ["Si", 0.33, 0.1665, 0.6112], ["Si", 0.5, 0.5017, 0.6124], ["Si", 0.6687, 0.8372, 0.6124], ["Si", 0.4994, 0.0018, 0.612], ["Si", 0.6631, 0.3326, 0.609], ["Si", 0.8326, 0.6621, 0.6113], ["Si", 0.8332, 0.1706, 0.6103], ["C", 0.1665, 0.6666, 0.5975], ["C", 0.3325, 0.0003, 0.5978], ["C", 0.1633, 0.1642, 0.5972], ["C", 0.3327, 0.5013, 0.5984], ["C", 0.4993, 0.8336, 0.5987], ["C", 0.4964, 0.3342, 0.597], ["C", 0.6672, 0.6682, 0.5984], ["C", 0.8333, 0.0014, 0.5976], ["C", 0.6639, 0.1657, 0.5966], ["C", 0.8332, 0.498, 0.5966], ["C", 0.9979, 0.8303, 0.5971], ["C", 0.0001, 0.3331, 0.5958], ["Si", 0.1669, 0.6666, 0.5552], ["Si", 0.3335, 0.0002, 0.5553], ["Si", 0.1658, 0.166, 0.555], ["Si", 0.3335, 0.5007, 0.5555], ["Si", 0.4996, 0.8331, 0.5557], ["Si", 0.4989, 0.3335, 0.555], ["Si", 0.6668, 0.6671, 0.5556], ["Si", 0.8333, 0.0001, 0.5553], ["Si", 0.6657, 0.1659, 0.5548], ["Si", 0.8336, 0.4999, 0.5547], ["Si", 0.9995, 0.8326, 0.555], ["Si", 1.0, 0.3331, 0.5545], ["C", 0.1667, 0.5, 0.541], ["C", 0.3333, 0.8333, 0.541], ["C", 0.1667, 1.0, 0.541], ["C", 0.3333, 0.3333, 0.541], ["C", 0.5, 0.6667, 0.541], ["C", 0.5, 0.1667, 0.541], ["C", 0.6667, 0.5, 0.541], ["C", 0.8333, 0.8333, 0.541], ["C", 0.6667, 1.0, 0.541], ["C", 0.8333, 0.3333, 0.541], ["C", 0.0, 0.6667, 0.541], ["C", 0.0, 0.1667, 0.541], ["Si", 0.1667, 0.5, 0.4988], ["Si", 0.3333, 0.8333, 0.4988], ["Si", 0.1667, 1.0, 0.4988], ["Si", 0.3333, 0.3333, 0.4988], ["Si", 0.5, 0.6667, 0.4988], ["Si", 0.5, 0.1667, 0.4988], ["Si", 0.6667, 0.5, 0.4988], ["Si", 0.8333, 0.8333, 0.4988], ["Si", 0.6667, 1.0, 0.4988], ["Si", 0.8333, 0.3333, 0.4988], ["Si", 0.0, 0.6667, 0.4988], ["Si", 0.0, 0.1667, 0.4988], ["C", 0.1667, 0.6667, 0.4847], ["C", 0.3333, 0.0, 0.4847], ["C", 0.1667, 0.1667, 0.4847], ["C", 0.3333, 0.5, 0.4847], ["C", 0.5, 0.8333, 0.4847], ["C", 0.5, 0.3333, 0.4847], ["C", 0.6667, 0.6667, 0.4847], ["C", 0.8333, 0.0, 0.4847], ["C", 0.6667, 0.1667, 0.4847], ["C", 0.8333, 0.5, 0.4847], ["C", 0.0, 0.8333, 0.4847], ["C", 0.0, 0.3333, 0.4847], ["Si", 0.1667, 0.6667, 0.4426], ["Si", 0.3333, 0.0, 0.4426], ["Si", 0.1667, 0.1667, 0.4426], ["Si", 0.3333, 0.5, 0.4426], ["Si", 0.5, 0.8333, 0.4426], ["Si", 0.5, 0.3333, 0.4426], ["Si", 0.6667, 0.6667, 0.4426], ["Si", 0.8333, 0.0, 0.4426], ["Si", 0.6667, 0.1667, 0.4426], ["Si", 0.8333, 0.5, 0.4426], ["Si", 0.0, 0.8333, 0.4426], ["Si", 0.0, 0.3333, 0.4426], ["C", 1.0, 0.5, 0.4287], ["C", 0.1667, 0.8333, 0.4287], ["C", 0.0, 0.0, 0.4287], ["C", 0.1667, 0.3333, 0.4287], ["C", 0.3333, 0.6667, 0.4287], ["C", 0.3333, 0.1667, 0.4287], ["C", 0.5, 0.5, 0.4287], ["C", 0.6667, 0.8333, 0.4287], ["C", 0.5, 1.0, 0.4287], ["C", 0.6667, 0.3333, 0.4287], ["C", 0.8333, 0.6667, 0.4287], ["C", 0.8333, 0.1667, 0.4287], ["Si", 1.0, 0.5, 0.3865], ["Si", 0.1667, 0.8333, 0.3865], ["Si", 0.0, 0.0, 0.3865], ["Si", 0.1667, 0.3333, 0.3865], ["Si", 0.3333, 0.6667, 0.3865], ["Si", 0.3333, 0.1667, 0.3865], ["Si", 0.5, 0.5, 0.3865], ["Si", 0.6667, 0.8333, 0.3865], ["Si", 0.5, 1.0, 0.3865], ["Si", 0.6667, 0.3333, 0.3865], ["Si", 0.8333, 0.6667, 0.3865], ["Si", 0.8333, 0.1667, 0.3865], ["C", 0.1667, 0.6667, 0.3724], ["C", 0.3333, 0.0, 0.3724], ["C", 0.1667, 0.1667, 0.3724], ["C", 0.3333, 0.5, 0.3724], ["C", 0.5, 0.8333, 0.3724], ["C", 0.5, 0.3333, 0.3724], ["C", 0.6667, 0.6667, 0.3724], ["C", 0.8333, 0.0, 0.3724], ["C", 0.6667, 0.1667, 0.3724], ["C", 0.8333, 0.5, 0.3724], ["C", 0.0, 0.8333, 0.3724], ["C", 0.0, 0.3333, 0.3724], ["H", 0.1667, 0.6667, 0.3486], ["H", 0.3333, 0.0, 0.3486], ["H", 0.1667, 0.1667, 0.3486], ["H", 0.3333, 0.5, 0.3486], ["H", 0.5, 0.8333, 0.3486], ["H", 0.5, 0.3333, 0.3486], ["H", 0.6667, 0.6667, 0.3486], ["H", 0.8333, 0.0, 0.3486], ["H", 0.6667, 0.1667, 0.3486], ["H", 0.8333, 0.5, 0.3486], ["H", 0.0, 0.8333, 0.3486], ["H", 0.0, 0.3333, 0.3486], ["Si", 0.0058, 0.5016, 0.9994], ["Si", 0.1671, 0.8318, 0.9994], ["Si", 0.9985, 0.9956, 0.9996], ["Si", 0.1664, 0.33, 0.0002], ["Si", 0.3381, 0.6692, 0.0014], ["Si", 0.3313, 0.1629, 0.9992], ["Si", 0.4994, 0.4978, 0.001], ["Si", 0.6689, 0.8368, 0.0015], ["Si", 0.5021, 0.0006, 0.9986], ["Si", 0.669, 0.3343, 0.0002], ["Si", 0.8289, 0.6652, 0.9992], ["Si", 0.8363, 0.1688, 0.9996], ["C", 0.1697, 0.6677, 0.014], ["C", 0.3343, 0.9986, 0.0131], ["C", 0.1658, 0.1636, 0.0136], ["C", 0.3328, 0.4985, 0.0139], ["C", 0.5023, 0.8361, 0.0146], ["C", 0.4999, 0.3311, 0.0138], ["C", 0.6652, 0.6665, 0.0143], ["C", 0.8362, 0.0023, 0.0142], ["C", 0.6679, 0.1667, 0.0132], ["C", 0.8362, 0.5015, 0.0131], ["C", 0.9992, 0.8302, 0.0133], ["C", 0.0018, 0.3335, 0.0139], ["Si", 0.1669, 0.6669, 0.0561], ["Si", 0.3337, 0.9996, 0.0556], ["Si", 0.1662, 0.1658, 0.0559], ["Si", 0.3329, 0.4995, 0.0562], ["Si", 0.5002, 0.8342, 0.0564], ["Si", 0.4998, 0.3326, 0.056], ["Si", 0.6664, 0.6665, 0.0562], ["Si", 0.8342, 0.0009, 0.0561], ["Si", 0.6666, 0.1663, 0.0557], ["Si", 0.8341, 0.5005, 0.0556], ["Si", 0.9998, 0.8325, 0.0557], ["Si", 0.0001, 0.3331, 0.056], ["C", 0.1667, 0.5, 0.0701], ["C", 0.3333, 0.8333, 0.0701], ["C", 0.1667, 1.0, 0.0701], ["C", 0.3333, 0.3333, 0.0701], ["C", 0.5, 0.6667, 0.0701], ["C", 0.5, 0.1667, 0.0701], ["C", 0.6667, 0.5, 0.0701], ["C", 0.8333, 0.8333, 0.0701], ["C", 0.6667, 1.0, 0.0701], ["C", 0.8333, 0.3333, 0.0701], ["C", 0.0, 0.6667, 0.0701], ["C", 0.0, 0.1667, 0.0701], ["Si", 0.1667, 0.5, 0.1123], ["Si", 0.3333, 0.8333, 0.1123], ["Si", 0.1667, 1.0, 0.1123], ["Si", 0.3333, 0.3333, 0.1123], ["Si", 0.5, 0.6667, 0.1123], ["Si", 0.5, 0.1667, 0.1123], ["Si", 0.6667, 0.5, 0.1123], ["Si", 0.8333, 0.8333, 0.1123], ["Si", 0.6667, 1.0, 0.1123], ["Si", 0.8333, 0.3333, 0.1123], ["Si", 0.0, 0.6667, 0.1123], ["Si", 0.0, 0.1667, 0.1123], ["C", 0.1667, 0.6667, 0.1264], ["C", 0.3333, 0.0, 0.1264], ["C", 0.1667, 0.1667, 0.1264], ["C", 0.3333, 0.5, 0.1264], ["C", 0.5, 0.8333, 0.1264], ["C", 0.5, 0.3333, 0.1264], ["C", 0.6667, 0.6667, 0.1264], ["C", 0.8333, 0.0, 0.1264], ["C", 0.6667, 0.1667, 0.1264], ["C", 0.8333, 0.5, 0.1264], ["C", 0.0, 0.8333, 0.1264], ["C", 0.0, 0.3333, 0.1264], ["Si", 0.1667, 0.6667, 0.1685], ["Si", 0.3333, 0.0, 0.1685], ["Si", 0.1667, 0.1667, 0.1685], ["Si", 0.3333, 0.5, 0.1685], ["Si", 0.5, 0.8333, 0.1685], ["Si", 0.5, 0.3333, 0.1685], ["Si", 0.6667, 0.6667, 0.1685], ["Si", 0.8333, 0.0, 0.1685], ["Si", 0.6667, 0.1667, 0.1685], ["Si", 0.8333, 0.5, 0.1685], ["Si", 0.0, 0.8333, 0.1685], ["Si", 0.0, 0.3333, 0.1685], ["C", 1.0, 0.5, 0.1824], ["C", 0.1667, 0.8333, 0.1824], ["C", 0.0, 0.0, 0.1824], ["C", 0.1667, 0.3333, 0.1824], ["C", 0.3333, 0.6667, 0.1824], ["C", 0.3333, 0.1667, 0.1824], ["C", 0.5, 0.5, 0.1824], ["C", 0.6667, 0.8333, 0.1824], ["C", 0.5, 1.0, 0.1824], ["C", 0.6667, 0.3333, 0.1824], ["C", 0.8333, 0.6667, 0.1824], ["C", 0.8333, 0.1667, 0.1824], ["Si", 1.0, 0.5, 0.2246], ["Si", 0.1667, 0.8333, 0.2246], ["Si", 0.0, 0.0, 0.2246], ["Si", 0.1667, 0.3333, 0.2246], ["Si", 0.3333, 0.6667, 0.2246], ["Si", 0.3333, 0.1667, 0.2246], ["Si", 0.5, 0.5, 0.2246], ["Si", 0.6667, 0.8333, 0.2246], ["Si", 0.5, 1.0, 0.2246], ["Si", 0.6667, 0.3333, 0.2246], ["Si", 0.8333, 0.6667, 0.2246], ["Si", 0.8333, 0.1667, 0.2246], ["C", 0.1667, 0.6667, 0.2386], ["C", 0.3333, 0.0, 0.2386], ["C", 0.1667, 0.1667, 0.2386], ["C", 0.3333, 0.5, 0.2386], ["C", 0.5, 0.8333, 0.2386], ["C", 0.5, 0.3333, 0.2386], ["C", 0.6667, 0.6667, 0.2386], ["C", 0.8333, 0.0, 0.2386], ["C", 0.6667, 0.1667, 0.2386], ["C", 0.8333, 0.5, 0.2386], ["C", 0.0, 0.8333, 0.2386], ["C", 0.0, 0.3333, 0.2386], ["H", 0.1667, 0.6667, 0.2625], ["H", 0.3333, 0.0, 0.2625], ["H", 0.1667, 0.1667, 0.2625], ["H", 0.3333, 0.5, 0.2625], ["H", 0.5, 0.8333, 0.2625], ["H", 0.5, 0.3333, 0.2625], ["H", 0.6667, 0.6667, 0.2625], ["H", 0.8333, 0.0, 0.2625], ["H", 0.6667, 0.1667, 0.2625], ["H", 0.8333, 0.5, 0.2625], ["H", 0.0, 0.8333, 0.2625], ["H", 0.0, 0.3333, 0.2625], ["O", 0.8393, 0.4469, 0.7548], ["Y", 0.6451, 0.2145, 0.8591], ["Y", 0.1593, 0.98, 0.8585], ["O", 0.6719, 0.3385, 0.9634], ["Y", 0.3935, 0.4415, 0.8591], ["O", 0.6752, 0.8493, 0.6493], ["O", 0.3499, 0.935, 0.8483], ["O", 0.3478, 0.4435, 0.7993], ["O", 0.786, 0.7384, 0.9007], ["Y", 0.9902, 0.7967, 0.9322], ["O", 0.985, 0.7207, 0.8478], ["O", 0.019, 0.5009, 0.9631], ["O", 0.8369, 0.6497, 0.648], ["O", 0.7286, 0.6055, 0.7964], ["Y", 0.4382, 0.7938, 0.8682], ["Y", 0.2453, 0.5078, 0.933], ["O", 0.9599, 0.9775, 0.8417], ["Y", 0.4932, 0.3203, 0.6778], ["O", 0.2624, 0.7137, 0.9047], ["O", 0.3241, 0.172, 0.6478], ["O", 0.9969, 0.9809, 0.6479], ["Y", 0.203, 0.9877, 0.7497], ["O", 0.6692, 0.2328, 0.805], ["Y", 0.3062, 0.8634, 0.8007], ["Y", 0.3262, 0.4094, 0.7449], ["O", 0.8306, 0.184, 0.6461], ["O", 0.6735, 0.8484, 0.9652], ["O", 0.2631, 0.2129, 0.8394], ["O", 0.68, 0.5199, 0.6994], ["Mg", 0.4919, 0.8264, 0.7443], ["O", 0.5212, 0.3635, 0.7569], ["Y", 0.7764, 0.5669, 0.871], ["O", 0.9843, 0.7781, 0.7562], ["O", 0.643, 0.3004, 0.9024], ["O", 0.4965, 0.8303, 0.7937], ["Y", 0.0276, 0.1467, 0.9307], ["Mg", 0.192, 0.4907, 0.8104], ["O", 0.8098, 0.8183, 0.7103], ["O", 0.57, 0.8319, 0.9075], ["O", 0.0541, 0.3855, 0.9063], ["O", 0.999, 0.3079, 0.806], ["Y", 0.8836, 0.0115, 0.7389], ["Y", 0.8509, 0.3634, 0.9322], ["O", 0.5368, 0.6464, 0.7485], ["Y", 0.3287, 0.8612, 0.6798], ["O", 0.416, 0.4623, 0.9073], ["Y", 0.9848, 0.8072, 0.6795], ["Y", 0.4911, 0.3151, 0.9362], ["O", 0.1625, 0.9657, 0.803], ["O", 0.8294, 0.0832, 0.9078], ["O", 0.6885, 0.041, 0.75], ["Y", 0.5524, 0.6558, 0.7994], ["Y", 0.1667, 0.4883, 0.6781], ["O", 0.3227, 0.6688, 0.6507], ["Y", 0.6336, 0.2271, 0.7482], ["Mg", 0.6739, 0.9981, 0.9398], ["O", 0.1656, 0.3248, 0.9631], ["Y", 0.8843, 0.4358, 0.8041], ["O", 0.0422, 0.6336, 0.6971], ["Y", 0.7014, 0.0365, 0.801], ["Y", 0.826, 0.4487, 0.6768], ["O", 0.4193, 0.0825, 0.7749], ["Y", 0.6181, 0.6803, 0.9343], ["Y", 0.7351, 0.5982, 0.7451], ["O", 0.657, 0.0088, 0.8497], ["O", 0.0031, 0.4868, 0.6467], ["O", 0.5048, 0.9941, 0.9614], ["O", 0.3505, 0.6787, 0.9646], ["O", 0.5125, 0.8377, 0.7004], ["O", 0.1681, 0.8273, 0.9625], ["O", 0.8527, 0.9589, 0.7883], ["O", 0.9922, 0.9834, 0.9629], ["Y", 0.6, 0.6879, 0.6837], ["O", 0.1651, 0.8316, 0.6476], ["O", 0.2656, 0.5646, 0.8505], ["Y", 0.7019, 0.0535, 0.68], ["O", 0.141, 0.162, 0.7583], ["O", 0.1233, 0.6201, 0.7956], ["O", 0.505, 0.5067, 0.6492], ["O", 0.8121, 0.6688, 0.9626], ["Y", 0.7837, 0.921, 0.8755], ["Y", 0.4566, 0.2715, 0.8027], ["O", 0.5727, 0.6809, 0.8494], ["O", 0.3291, 0.1612, 0.9627], ["O", 0.4965, 0.4929, 0.9641], ["O", 0.9429, 0.1497, 0.7014], ["O", 0.1985, 0.5069, 0.728], ["O", 0.4989, 0.0014, 0.6493], ["O", 0.2929, 0.8281, 0.7452], ["O", 0.645, 0.2259, 0.7003], ["O", 0.1576, 0.3297, 0.6469], ["O", 0.5649, 0.3798, 0.8464], ["Mg", 0.3338, 0.83, 0.9428], ["O", 0.0864, 0.0017, 0.9027], ["Y", 0.0864, 0.6189, 0.7442], ["Y", 0.0793, 0.1523, 0.8069], ["Y", 0.134, 0.159, 0.6777], ["O", 0.6567, 0.3373, 0.6452], ["O", 0.8385, 0.1726, 0.9625], ["O", 0.926, 0.5796, 0.907], ["Y", 0.0752, 0.5594, 0.876], ["Y", 0.9318, 0.8048, 0.8056], ["O", 0.3224, 0.3519, 0.6994], ["O", 0.8547, 0.4124, 0.853], ["O", 0.1854, 0.9913, 0.7013]]}, "definitions": "The barrier for holes is the channel's valence edge less the insulator's, and that for electrons is the insulator's conduction edge less the channel's. By our own rule, the glass's valence edge passes over one filled level for every 20 anions, which in oxides usually puts it 0.2 to 0.7 eV under the highest, and with nitrogen can put it further. Its conduction edge passes over up to as many empty levels that are spread over fewer than ten atoms.", "run_times": ["r²SCAN and HSE06 on the channel's crystal (8 atoms): 8 s on 16 vCPUs (Intel Xeon).", "melt, quench and vibrations of the glass with PET-MAD, 6 runs (98 atoms): 1,147 to 1,421 s each on 4 vCPUs (AMD EPYC, Intel Xeon).", "r²SCAN relaxation of the glass in the DFT code, 6 runs (98 atoms): 162 to 300 s each on 16 vCPUs (AMD EPYC, Intel Xeon).", "levels of the glass in the DFT code, once with HSE06 and twice with dielectric-dependent PBE0, 6 runs (98 atoms): 188 to 278 s each on 16 vCPUs (AMD EPYC).", "melt and quench of the insulator on the channel with PET-MAD, 10 runs (273 atoms): 613 to 1,813 s each on 16 vCPUs (AMD EPYC, Intel Xeon).", "r²SCAN relaxation of the stack in the DFT code, 10 runs (369 atoms): 160 to 442 s each on 16 vCPUs (AMD EPYC, Intel Xeon)."]}